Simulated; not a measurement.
{"formula": "FeMoO4", "space_group": "C2/m", "property": "electric field gradients and quadrupole couplings", "method": {"name": "r²SCAN+U (U = 2.5 eV on Fe and 2.7 eV on Mo)", "program": "dft", "known_error": "In our tests on 74 crystals, none a known magnet or with a U, 83 quadrupole couplings lay typically 10% from the measured ones, but small ones can be far off, and in four salts with nearly degenerate d orbitals Fe's Mössbauer splittings were mostly 1.6 to 3 times too large."}, "notes": ["The gradients are for atoms at rest. Vzz is the tensor's principal value of largest size. A coupling is the size of eQVzz/h, for the isotope's tabulated quadrupole moment Q (Stone, IAEA, INDC(NDS)-0833, 2021). A site's number counts its element's sites in the structure's order.", "The gradients are those of the magnetic state, whose order, uneven filling of the orbitals or slight distortion can give a site a gradient or an asymmetry that the structure's symmetry forbids. Where it makes a site's atoms differ, the largest is given. An NQR line leaves out the hyperfine field of that order, which would split it.", "The remaining notes are on the crystal's structure and ground state.", "A crystal with this formula and space group has been made, but this one began from another, predicted structure, and needn't have the same arrangement of atoms.", "In our tests on oxides, the gap in r²SCAN with a U missed measured ones by 0.5 eV on average, and was about as often too wide as too narrow.", "r²SCAN+U can choose the wrong magnetic order, or give one to a crystal that really has none."], "caution": "Some of these results are doubtful; see the notes after them.", "values": {"sites": {"Fe1": {"Vzz_1e21_V_per_m2": 18.8, "asymmetry": 0.25}, "Fe2": {"Vzz_1e21_V_per_m2": 16.7, "asymmetry": 0.0}, "Mo1": {"Vzz_1e21_V_per_m2": -10.6, "asymmetry": 0.45, "isotope": "95Mo", "quadrupole_coupling_size_MHz": 5.65, "highest_NQR_line_MHz": 1.63}, "Mo2": {"Vzz_1e21_V_per_m2": -7.92, "asymmetry": 0.58, "isotope": "95Mo", "quadrupole_coupling_size_MHz": 4.21, "highest_NQR_line_MHz": 1.19}, "O1": {"Vzz_1e21_V_per_m2": 4.54, "asymmetry": 0.77, "Vzz_axis": "at 13° to its shortest bond (to Mo)", "isotope": "17O", "quadrupole_coupling_size_MHz": 2.81, "highest_NQR_line_MHz": 0.773}, "O2": {"Vzz_1e21_V_per_m2": -4.32, "asymmetry": 0.99, "isotope": "17O", "quadrupole_coupling_size_MHz": 2.67, "highest_NQR_line_MHz": 0.708}, "O3": {"Vzz_1e21_V_per_m2": -4.02, "asymmetry": 0.98, "isotope": "17O", "quadrupole_coupling_size_MHz": 2.49, "highest_NQR_line_MHz": 0.66}, "O4": {"Vzz_1e21_V_per_m2": -1.81, "asymmetry": 0.98, "isotope": "17O", "quadrupole_coupling_size_MHz": 1.12, "highest_NQR_line_MHz": 0.298}, "O5": {"Vzz_1e21_V_per_m2": -2.29, "asymmetry": 0.42, "Vzz_axis": "at 77° to its shortest bond (to Mo)", "isotope": "17O", "quadrupole_coupling_size_MHz": 1.42, "highest_NQR_line_MHz": 0.411}}}, "structure": {"cell": {"a": 9.849, "b": 9.015, "c": 7.654, "beta": 114.14}, "sites": [["Fe", "4g", 0, 0.1958, 0], ["Fe", "4i", 0.1931, 0, 0.3451], ["Mo", "4h", 0, 0.2164, 0.5], ["Mo", "4i", 0.2153, 0, 0.8591], ["O", "4i", 0.15, 0, 0.0606], ["O", "4i", 0.1528, 0, 0.586], ["O", "8j", 0.0095, 0.1493, 0.7386], ["O", "8j", 0.1517, 0.3342, 0.5711], ["O", "8j", 0.1656, 0.3486, 0.0804]], "relaxed_in": "r²SCAN+U (U = 2.5 eV on Fe and 2.7 eV on Mo)", "starting_structure": "a calculated one from the Alexandria database"}, "ground_state": {"method": "r²SCAN+U", "program": "dft", "energy_above_hull_meV_per_atom": 23, "magnetic_order": "antiferromagnetic"}, "notes_on_the_results": {"notes": ["By Löwdin's projections, O1's p orbital along the axis of Vzz holds 1.61 electrons, and the two across it 1.74 each on average; O2's p orbital along the axis of Vzz holds 1.75 electrons, and the two across it 1.65 each on average; O3's p orbital along the axis of Vzz holds 1.74 electrons, and the two across it 1.65 each on average. These counts move charge from anions to cations, so they compare only between sites with like neighbours, and to about 0.03 electron. In our tests an imbalance of under 0.2 electron followed the gradient poorly.", "Where the asymmetry is near 1, Vzz's sign and axis say little.", "The remaining notes are on the crystal's structure and ground state.", "Another structure of this formula, one built by analogy with a form of MnMoO₄, in space group P2/c, lies 15 meV per atom below the crystal.", "The electrons with a U may settle in several states, and this is the lowest that a search found in this cell."]}, "run_times": {"this_property": ["r²SCAN+U single point with electric field gradients (48 atoms, 72 k-points, spin-polarised): 52 s on 16 vCPUs (AMD EPYC).", "r²SCAN+U single point (48 atoms, 72 k-points, spin-polarised): 96 s on 16 vCPUs (AMD EPYC).", "Together these used 39 vCPU-minutes."]}}